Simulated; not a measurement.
{"formula": "Rb2Th2S5", "space_group": "Cmce", "property": "lattice thermal conductivity", "of": {"temperature_K": 300}, "method": {"name": "the phonons' Boltzmann equation with three-phonon, four-phonon and isotope scattering, and wave-like tunnelling between branches, on forces from r²SCAN+rVV10", "program": "The DFT code, phono3py 4.13 and FourPhonon 1.3, with our own scripts for the force constants", "known_error": "In our test of r²SCAN near 300 K on 44 crystals that are bonded in three dimensions, it lay typically 13% above single crystals' measured values and 50% above polycrystals', and one in ten was off by a factor of 2."}, "notes": ["The crystal is taken as perfectly ordered, and any mixing of its elements on one kind of site, as in a solid solution, would usually lower the conductivity, and greatly if their masses differ widely.", "The conductivity is a mean over directions, for the perfect lattice as it is at 0 K, whether or not that survives to this temperature.", "The force constants were fitted to the forces in 78 randomly displaced supercells, with Born charges found by perturbation theory with r²SCAN.", "The strongest bonds set the cubic forces' share, which says little of a loosely held atom.", "The carriers' medians are weighted by the heat that each mode carries, and that of the free path needn't be the product of the other two. These medians follow whichever modes still carry the heat, so more scattering can raise them.", "The carriers' speed along a direction is only its part that way, and the figures that name no direction are of the mean.", "Branches are counted from the lowest at each wavevector.", "The phonons' mesh has 378 wavevectors, and a listed mode's share of the heat is that of all its equivalent wavevectors together. The modes nearest Γ also stand for the longer waves that the mesh misses, so their shares, and those of the lowest frequencies, depend on the mesh.", "Tunnelling between branches is in the conductivity, and is left out of the shares of the heat and of the medians.", "An element's sites are numbered in the order in which the structure lists them.", "Wavevectors q are in the reciprocal axes of the conventional cell.", "The vibrations are calculated without spin–orbit coupling, which can shift them with such heavy atoms.", "The remaining notes are on the crystal's structure and ground state.", "The gap in r²SCAN+rVV10 is typically 20 to 30% too narrow, by our tests.", "With spin–orbit coupling a gap in r²SCAN+rVV10 is usually too narrow, so it needn't be nearer the real one than the gap without."], "structure": {"cell": {"a": 15.896, "b": 7.874, "c": 7.88}, "sites": [["Rb", "8d", 0.2074, 0, 0], ["Th", "8f", 0, 0.1648, 0.3352], ["S", "4a", 0, 0, 0], ["S", "16g", 0.1103, 0.1444, 0.6442]], "relaxed_in": "r²SCAN+rVV10", "starting_structure": "a calculated one from the Alexandria database"}, "values": {"conductivity_W_per_m_K": 1.7, "conductivity_by_axis_W_per_m_K": {"a": 0.91, "b": 2.0, "c": 2.1}, "isotopically_pure_conductivity_W_per_m_K": 1.7, "conductivity_in_100_nm_grains_W_per_m_K": 1.2, "conductivity_by_axis_within_one_100_nm_grain_W_per_m_K": {"a": 0.65, "b": 1.5, "c": 1.6}, "frequency_below_which_heat_is_carried_in_100_nm_grains_cm-1": {"50%": 38, "90%": 136}, "percent_of_heat_by_the_lowest_three_branches_in_100_nm_grains": 69, "lattice_thermal_diffusivity_mm2_per_s": 1.2, "isochoric_heat_capacity_MJ_per_m3_K": 1.42, "heat_carriers": {"median_free_path_nm": 30, "median_speed_km_per_s": 2.2, "median_lifetime_ps": 13, "percent_of_heat_capacity_that_carries_half_the_heat": 0.75}, "heat_carriers_along_the_best_direction": {"median_speed_km_per_s": 1.9, "median_lifetime_ps": 12, "percent_of_heat_capacity_that_carries_half_the_heat": 0.49}, "heat_carriers_along_the_worst_direction": {"median_speed_km_per_s": 1.7, "median_lifetime_ps": 17, "percent_of_heat_capacity_that_carries_half_the_heat": 0.18}, "frequency_below_which_heat_is_carried_cm-1": {"50%": 35, "90%": 104}, "percent_of_heat_by_frequency_cm-1": {"0 to 20": 17, "20 to 40": 47, "40 to 60": 17, "60 to 80": 4, "80 to 100": 5, "100 to 120": 2, "120 to 140": 2, "140 to 160": 1, "160 to 180": 1, "over 180": 5}, "percent_of_heat_by_branch": {"1": 22, "2": 29, "3": 26, "4": 1, "5": 2, "6": 1, "7 to 54": 19}, "modes_that_carry_the_most_heat": [{"branch": 3, "at": "q = (1/3, 1/9, 1/7)", "equivalent_wavevectors": 8, "frequency_cm-1": 38, "speed_km_per_s": 3.9, "lifetime_ps": 15, "percent_of_heat": 3.8}, {"branch": 3, "at": "q = (0, 1/9, 0)", "equivalent_wavevectors": 2, "frequency_cm-1": 20, "speed_km_per_s": 4.1, "lifetime_ps": 54, "percent_of_heat": 3.5}, {"branch": 3, "at": "q = (0, 1/9, 1/7)", "equivalent_wavevectors": 4, "frequency_cm-1": 35, "speed_km_per_s": 4.3, "lifetime_ps": 20, "percent_of_heat": 3.2}, {"branch": 3, "at": "q = (0, 0, 1/7)", "equivalent_wavevectors": 2, "frequency_cm-1": 25, "speed_km_per_s": 4.1, "lifetime_ps": 35, "percent_of_heat": 3.2}, {"branch": 2, "at": "q = (1/3, 1/9, 0)", "equivalent_wavevectors": 4, "frequency_cm-1": 20, "speed_km_per_s": 2.8, "lifetime_ps": 32, "percent_of_heat": 2.4}, {"branch": 3, "at": "q = (1/3, 0, 0)", "equivalent_wavevectors": 2, "frequency_cm-1": 26, "speed_km_per_s": 3.5, "lifetime_ps": 29, "percent_of_heat": 2.4}, {"branch": 2, "at": "q = (1/3, 1/9, 1/7)", "equivalent_wavevectors": 8, "frequency_cm-1": 25, "speed_km_per_s": 2.5, "lifetime_ps": 22, "percent_of_heat": 2.3}, {"branch": 2, "at": "q = (0, 0, 1/7)", "equivalent_wavevectors": 2, "frequency_cm-1": 17, "speed_km_per_s": 2.7, "lifetime_ps": 49, "percent_of_heat": 1.9}], "heat_capacity_weighted_anharmonic_linewidth_percent_of_frequency": 3.5, "cubic_forces_at_classical_thermal_displacements_percent_of_harmonic": 17, "four_phonon_percent_of_heat_carrying_phonons_scattering": 5, "tunnelling_percent_of_conductivity": 10}, "ground_state": {"method": "r²SCAN+rVV10", "program": "dft", "energy_above_hull_meV_per_atom": 4, "magnetic_order": "none"}, "notes_on_the_results": {"notes": ["The conductivity would be 5% higher without four-phonon scattering, and unchanged in the relaxation-time approximation.", "Our own correction for the longest sound waves, which phono3py's mesh samples poorly, gives 13% of the conductivity.", "The grains' walls are taken to scatter every phonon. The conductivity in grains includes 0.17 W/(m K) of tunnelling, which was calculated again with the walls' scattering added to the modes' widths. The values by axis within one grain include tunnelling.", "Tunnelling isn't calculated again for the mean values without four-phonon scattering and with one isotope of each element, but is held at 0.17 W/(m K).", "By the fitted force constants, the lowest optical mode at Γ is 54 cm⁻¹, with 65% of its kinetic energy on Rb and 31% on Th; and the lowest mode of the waves that double the cell, at the zone-boundary point q = (1, 0, 0), is 20 cm⁻¹, moving the atoms mostly along c, with 76% of its kinetic energy on Th and 18% on S (14% on S2). Under 40 cm⁻¹ the fit can be off by tens of cm⁻¹, and can hide a weak instability. A mode can be low because its atoms are heavy, so these shares needn't show which atom is held most loosely.", "A separate calculation of its harmonic spectrum, by frozen waves, found no imaginary mode at its own wavevectors."]}, "run_times": {"this_property": ["Drawing of randomly displaced supercells: 1 s on 4 vCPUs (AMD EPYC).", "r²SCAN+rVV10 single point, 82 runs: from 10 s (54 atoms, 6 k-points) to 91 s (90 atoms, 4 k-points) on 16 vCPUs, summing to 46 min.", "r²SCAN DFPT permittivity and Born charges with their ground state (18 atoms, 36 k-points, further k-points of its own for the field's response): 92 s on 16 vCPUs (Intel Xeon).", "phono3py and FourPhonon, phonon Boltzmann transport with three-phonon scattering and randomly sampled four-phonon processes, after a fit of force constants to given forces (18 atoms, 378 three-phonon q-points): 4.7 min on 16 vCPUs (AMD EPYC).", "Together these used 14 vCPU-hours."]}}